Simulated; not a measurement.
{"formula": "CaSnBi", "space_group": "Cmcm", "property": "electric field gradients and quadrupole couplings", "method": {"name": "r²SCAN+rVV10", "program": "dft", "known_error": "In our tests on 74 crystals, 83 quadrupole couplings of various elements lay typically 10% from the measured ones, and within 25% four times in five, though small ones can be far off."}, "notes": ["The gradients are for atoms at rest. Vzz is the tensor's principal value of largest size. A coupling is the size of eQVzz/h, for the isotope's tabulated quadrupole moment Q (Stone, IAEA, INDC(NDS)-0833, 2021, and for Bi arXiv:2503.19488). The gradients are calculated with harder PAW data than usual, which can change the gradients at elements other than Bi by about a tenth.", "Spin–orbit coupling is left out, which can move the gradients at and beside Sn and Bi. In our tests it moved some heavy elements' by next to nothing, and Bi's in Bi₂Se₃ by over half."], "caution": "Some of these results are doubtful; see the notes after them.", "structure": {"cell": {"a": 4.578, "b": 16.971, "c": 4.435}, "sites": [["Ca", "4c", 0, 0.0974, 0.25], ["Sn", "4c", 0, 0.7434, 0.25], ["Bi", "4c", 0, 0.4297, 0.25]], "relaxed_in": "r²SCAN+rVV10", "starting_structure": "a calculated one from the Alexandria database"}, "values": {"sites": {"Ca": {"Vzz_1e21_V_per_m2": 0.87, "asymmetry": 0.34, "isotope": "43Ca", "quadrupole_coupling_size_MHz": 0.861, "highest_NQR_line_MHz": 0.182}, "Sn": {"Vzz_1e21_V_per_m2": -7.43, "asymmetry": 0.27}, "Bi": {"Vzz_1e21_V_per_m2": -76.0, "asymmetry": 0.94, "Vzz_axis": "along a", "isotope": "209Bi", "quadrupole_coupling_size_MHz": 775, "highest_NQR_line_MHz": 120}}}, "ground_state": {"method": "r²SCAN+rVV10", "program": "dft", "energy_above_hull_meV_per_atom": 72, "magnetic_order": "none"}, "notes_on_the_results": {"notes": ["By Löwdin's projections, Bi's p orbital along the axis of Vzz holds 1.41 electrons, and the two across it 1.05 each on average. These counts move charge from anions to cations, so they compare only between sites with like neighbours, and to about 0.03 electron. In our tests such counts followed large changes of a gradient, but not always those of about 10%.", "At Ca and Sn, a coarser mesh of k-points may change the gradient by up to a quarter, or by 0.04 × 10²¹ V/m² where it is small.", "Where the asymmetry is near 1, Vzz's sign and axis say little."]}, "run_times": {"this_property": ["r²SCAN+rVV10 single point with electric field gradients, 2 runs (6 atoms, 800 eV cutoff): 24 s (1,050 k-points) and 40 s (2,400 k-points) on 16 vCPUs (AMD EPYC).", "r²SCAN+rVV10 single point (6 atoms, 512 k-points): 30 s on 4 vCPUs (AMD EPYC).", "Together these used 19 vCPU-minutes."]}}